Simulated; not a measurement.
{"formula": "NaAlH4", "space_group": "I4_1/a", "property": "band gap under pressure", "method": {"name": "r²SCAN, from cells of slightly less and more volume with the shape and atoms relaxed, at 0 K", "program": "dft", "known_error": "In our tests of r²SCAN on nine mostly stiff crystals without moments, the gap's dE/d ln V was on average 1.0 eV from the measured one and its dE/dP 7 meV per GPa, though a soft crystal's error per GPa can be many times that."}, "notes": ["The remaining notes are on the crystal's structure and ground state.", "The gap in r²SCAN is typically 20 to 30% too narrow, by our tests."], "caution": "Some of these results are doubtful; see the notes after them.", "structure": {"origin_choice": 2, "cell": {"a": 4.957, "c": 11.052}, "sites": [["Na", "4a", 0, 0.25, 0.125], ["Al", "4b", 0, 0.25, 0.625], ["H", "16f", 0.1403, 0.013, 0.7055]], "relaxed_in": "r²SCAN", "starting_structure": "a measured one from the Crystallography Open Database"}, "values": {"gap_slope_with_pressure_meV_per_GPa": -41.0, "gap_slope_with_log_volume_eV": 0.84, "least_direct_gap_slope_with_log_volume_eV": 1.02, "hydrostatic_bulk_modulus_GPa": 20.5}, "ground_state": {"method": "r²SCAN", "program": "dft", "energy_above_hull_meV_per_atom": 0, "band_gap_eV": 5.21, "magnetic_order": "none"}, "notes_on_the_results": {"notes": ["With 2% less and more volume (steps of 0.02 in ln V), and the shape and atoms relaxed, the pressure changes by +0.43 and −0.39 GPa, which is a bulk modulus of 20.5 GPa. Each 1% of volume changes a by 0.29% and c by 0.42%.", "The r²SCAN gap changes by −17 meV when squeezed and by +17 meV when stretched, so dE/d ln V is 0.84 eV and dE/dP is −41.0 meV per GPa.", "The least direct gap changes by −21 meV when squeezed and by +20 meV when stretched, so its dE/d ln V is 1.02 eV and its dE/dP is −49.5 meV per GPa.", "A slope of under 1 eV in the volume is within the method's error, so even its sign is unsure.", "The remaining notes are on the crystal's structure and ground state.", "Its volume ends 5% smaller than in the measured structure from which it began, which is beyond the usual error.", "Only estimates put some other structures of this formula higher, so one may still be lower. They rest partly on a stored DFT result in the DFT code's r²SCAN, and partly on structures that a learned potential relaxed, and DFT didn't."]}, "run_times": {"this_property": ["r²SCAN relaxation in a fixed cell, 5 runs (12 atoms, 288 k-points): from 5 s (1 step) to 7 s (3 steps) on 16 vCPUs (AMD EPYC), summing to 30 s.", "r²SCAN single point with band energies, 3 runs (12 atoms, 75 k-points): from 5 s to 6 s (both of those: bands at 28 k-points) on 4 vCPUs (AMD EPYC), summing to 17 s.", "Together these used 9.1 vCPU-minutes."]}}